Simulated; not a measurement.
{"formula": "Ca2Ni4SnSi", "space_group": "P-3m1", "property": "Bader charges", "method": {"name": "r²SCAN, with Bader's analysis of the density", "program": "our DFT code", "known_error": "In our tests on over 100 crystals, our DFT code's and VASP's mean charges of an element differed by 0.01 e in the median, and by about 0.3 e at most, in perchlorates, where our DFT code's match a calculation with all the electrons."}, "notes": ["Sites are numbered by element in the order of the structure's list, and are given only where an element's atoms differ by 0.05 e or more.", "A Bader charge is not an oxidation state: in a salt it's usually smaller, and in an alloy it also counts how the atoms share the space.", "Our own script averages the atoms' charges, and gives any maximum of the density on a bond between two like atoms of a non-metal or metalloid to those atoms.", "Electrons between the atoms, as in an electride, count as an atom's unless the density has a maximum there.", "The values leave out spin–orbit coupling."], "structure": {"cell": {"a": 4.15, "c": 9.805}, "sites": [["Ca", "2d", "1/3", "2/3", 0.2547], ["Ni", "2d", "1/3", "2/3", 0.5332], ["Ni", "2d", "1/3", "2/3", 0.9575], ["Sn", "1a", 0, 0, 0], ["Si", "1b", 0, 0, 0.5]], "relaxed_in": "r²SCAN", "starting_structure": "a calculated one from the Open Quantum Materials Database"}, "values": {"mean_charges_e": {"Ca": 1.4, "Ni": -0.58, "Sn": -0.14, "Si": -0.34}, "charges_of_unlike_sites_e": {"Ni1": -0.54, "Ni2": -0.63}, "mean_basin_volumes_Å3": {"Ca": 14.6, "Ni": 17.8, "Sn": 24.2, "Si": 21.8}}, "ground_state": {"method": "r²SCAN", "program": "our DFT code", "energy_above_hull_meV_per_atom": 124, "magnetic_order": "none"}, "run_times": {"this_property": ["Our DFT code, r²SCAN single point with Bader charges (8 atoms, 576 k-points): 26 s on 4 vCPUs (Intel Xeon)."]}}